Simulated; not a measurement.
{"formula": "Rb2YBiO4", "space_group": "P2/m", "property": "band gap", "method": {"name": "HSE06, without phonons or spin–orbit coupling, but for the values that name the coupling", "program": "dft", "known_error": "In our tests on 56 compounds of Tl, Pb or Bi, HSE06 without spin–orbit coupling missed the measured gap by 0.5 eV on average, and was usually too wide."}, "notes": ["The change that spin–orbit coupling makes to the gap is from HSE06 made self-consistent with it.", "In our tests on 16 gaps under 4 eV, HSE06 with the coupling was 0.2 eV narrower than measured on average, and it can be 1 eV narrower in an ionic crystal.", "Coordinates of k are in the reciprocal axes of the conventional cell."], "values": {"band_gap_eV": 2.87, "gap_type": "indirect", "valence_top_at": "zone-boundary point k = (0, 0.5, 0.5)", "conduction_bottom_at": "zone-boundary point k = (0, 0, 0.5)", "least_direct_gap_eV": 3.41, "least_direct_gap_at": "zone-boundary point k = (0.5, 0, 0)", "band_gap_with_spin_orbit_eV": 2.53, "least_direct_gap_with_spin_orbit_eV": 2.96}, "structure": {"cell": {"a": 6.168, "b": 3.542, "c": 6.824, "beta": 107.34}, "sites": [["Rb", "1a", 0, 0, 0], ["Rb", "1e", 0.5, 0.5, 0], ["Y", "1f", 0, 0.5, 0.5], ["Bi", "1g", 0.5, 0, 0.5], ["O", "2m", 0.215, 0, 0.6794], ["O", "2n", 0.2575, 0.5, 0.3136]], "relaxed_in": "r²SCAN", "starting_structure": "a calculated one from the Alexandria database"}, "ground_state": {"method": "r²SCAN", "program": "dft", "energy_above_hull_meV_per_atom": 69, "band_gap_eV": 2.28, "band_gap_with_spin_orbit_eV": 1.96, "magnetic_order": "none"}, "run_times": {"this_property": ["HSE06 single point with band energies, 2 runs (8 atoms): 11 s (45 k-points, bands at 3 k-points) and 18 s (72 k-points, bands at 4 k-points) on 16 vCPUs (Intel Xeon).", "HSE06+SOC single point with band energies (8 atoms, 45 k-points, bands at 3 k-points): 22 s on 16 vCPUs (AMD EPYC).", "Together these used 14 vCPU-minutes."]}}